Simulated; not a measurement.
{"formula": "Ba7InSb2O2", "space_group": "I4/mmm", "property": "electric field gradients and quadrupole couplings", "method": {"name": "r²SCAN+rVV10", "program": "dft", "known_error": "In our tests on 74 crystals, none a known magnet or with a U, 83 quadrupole couplings lay typically 10% from the measured ones, but small ones can be far off, and in four salts with nearly degenerate d orbitals Fe's Mössbauer splittings were mostly 1.6 to 3 times too large."}, "notes": ["The gradients are for atoms at rest. Vzz is the tensor's principal value of largest size. A coupling is the size of eQVzz/h, for the isotope's tabulated quadrupole moment Q (Stone, IAEA, INDC(NDS)-0833, 2021). A site's number counts its element's sites in the structure's order.", "Spin–orbit coupling is left out, which can move the gradients at and beside In and Sb. In our tests it moved some heavy elements' by next to nothing, and Bi's in Bi₂Se₃ by over half.", "At Ba1, Ba2, Ba3, In and O, a coarser mesh of k-points may change the gradient by up to a quarter, or by 0.04 × 10²¹ V/m² where it is small.", "The gradients are those of the magnetic state, whose order, uneven filling of the orbitals or slight distortion can give a site a gradient or an asymmetry that the structure's symmetry forbids. Where it makes a site's atoms differ, the largest is given. An NQR line leaves out the hyperfine field of that order, which would split it.", "The remaining notes are on the crystal's structure and ground state.", "r²SCAN+rVV10 can give a metal moments that are too large, or that the real one lacks, and can choose the wrong order."], "caution": "The crystal's structure or ground state is in some doubt; see the notes after the results.", "structure": {"cell": {"a": 5.32, "c": 29.461}, "sites": [["Ba", "2a", 0, 0, 0], ["Ba", "4e", 0, 0, 0.2008], ["Ba", "8g", 0, 0.5, 0.0974], ["In", "2b", 0, 0, 0.5], ["Sb", "4e", 0, 0, 0.3194], ["O", "4e", 0, 0, 0.0978]], "relaxed_in": "r²SCAN+rVV10", "starting_structure": "a calculated one from the Alexandria database"}, "values": {"sites": {"Ba1": {"Vzz_1e21_V_per_m2": 3.86, "asymmetry": 0.74, "isotope": "137Ba", "quadrupole_coupling_size_MHz": 22.0, "highest_NQR_line_MHz": 12.0}, "Ba2": {"Vzz_1e21_V_per_m2": -4.06, "asymmetry": 0.23, "isotope": "137Ba", "quadrupole_coupling_size_MHz": 23.2, "highest_NQR_line_MHz": 11.7}, "Ba3": {"Vzz_1e21_V_per_m2": -16.5, "asymmetry": 0.21, "isotope": "137Ba", "quadrupole_coupling_size_MHz": 94.3, "highest_NQR_line_MHz": 47.5}, "In": {"Vzz_1e21_V_per_m2": -11.6, "asymmetry": 0.63, "isotope": "115In", "quadrupole_coupling_size_MHz": 217, "highest_NQR_line_MHz": 35.0}, "Sb": {"Vzz_1e21_V_per_m2": -6.0, "asymmetry": 0.15, "Vzz_axis": "along c (towards a neighbouring Ba)", "isotope": "121Sb", "quadrupole_coupling_size_MHz": 78.8, "highest_NQR_line_MHz": 23.5}, "O": {"Vzz_1e21_V_per_m2": 3.52, "asymmetry": 0.01, "isotope": "17O", "quadrupole_coupling_size_MHz": 2.18, "highest_NQR_line_MHz": 0.655}}}, "ground_state": {"method": "r²SCAN+rVV10", "program": "dft", "energy_above_hull_meV_per_atom": 15, "magnetic_order": "antiferromagnetic"}, "notes_on_the_results": {"notes": ["Among the atoms of Sb, Vzz lies along 2 different directions.", "By Löwdin's projections, Sb's p orbital along the axis of Vzz holds 1.35 electrons, and the two across it 1.32 each on average. These counts move charge from anions to cations, so they compare only between sites with like neighbours, and to about 0.03 electron. In our tests an imbalance of under 0.2 electron followed the gradient poorly.", "The remaining notes are on the crystal's structure and ground state.", "In its magnetic order, a distortion strains the crystal by up to 0.4% and shifts atoms by up to 0.04 Å, which is averaged out in the structure that is given.", "The ground state's bands, in r²SCAN+rVV10, touch or overlap only slightly, and that functional can close a real gap."]}, "run_times": {"this_property": ["r²SCAN+rVV10 single point with electric field gradients, 2 runs (48 atoms, spin-polarised): 8.3 min (40 k-points) and 18 min (80 k-points) on 16 vCPUs (AMD EPYC).", "r²SCAN+rVV10 single point, with its SCF unconverged (48 atoms, 144 k-points, spin-polarised): 86 min on 16 vCPUs (AMD EPYC).", "r²SCAN+rVV10 single point (48 atoms, 144 k-points, spin-polarised): 28 min on 32 vCPUs (AMD EPYC).", "Together these used 45 vCPU-hours."]}}